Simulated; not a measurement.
{"formula": "La2ZnSn", "space_group": "Fm-3m", "property": "Bader charges", "method": {"name": "r²SCAN, with Bader's analysis of the density", "program": "our DFT code", "known_error": "In our tests on over 100 crystals, our DFT code's and VASP's mean charges of an element differed by 0.01 e in the median, and by about 0.3 e at most, in perchlorates, where our DFT code's match a calculation with all the electrons."}, "notes": ["A Bader charge is not an oxidation state: in a salt it's usually smaller, and in an alloy it also counts how the atoms share the space.", "Our own script averages the atoms' charges, and gives any maximum of the density on a bond between two like atoms of a non-metal or metalloid to those atoms.", "Electrons between the atoms, as in an electride, count as an atom's unless the density has a maximum there.", "The values leave out spin–orbit coupling."], "values": {"mean_charges_e": {"La": 1.21, "Zn": -0.83, "Sn": -1.59}, "mean_basin_volumes_Å3": {"La": 25.6, "Zn": 26.9, "Sn": 37.5}}, "structure": {"cell": {"a": 7.735}, "sites": [["La", "8c", 0.25, 0.25, 0.25], ["Zn", "4a", 0, 0, 0], ["Sn", "4b", 0.5, 0.5, 0.5]], "relaxed_in": "r²SCAN", "starting_structure": "a calculated one from the Alexandria database"}, "ground_state": {"method": "r²SCAN", "program": "our DFT code", "energy_above_hull_meV_per_atom": 101, "magnetic_order": "none"}, "run_times": {"this_property": ["Our DFT code, r²SCAN single point with Bader charges (4 atoms, 12×12×12 k-mesh): 12 s on 4 vCPUs (AMD EPYC)."]}}